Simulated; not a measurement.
{"formula": "Rb2SrUS4", "space_group": "P2/m", "property": "Bader charges", "method": {"name": "r²SCAN+rVV10, with Bader's analysis of the density", "program": "our DFT code", "known_error": "In our tests on over 100 crystals, our DFT code's and VASP's mean charges of an element differed by 0.01 e in the median, and by about 0.3 e at most, in perchlorates, where our DFT code's match a calculation with all the electrons."}, "notes": ["A Bader charge is not an oxidation state: in a salt it's usually smaller, and in an alloy it also counts how the atoms share the space.", "Our own script averages the atoms' charges, and gives any maximum of the density on a bond between two like atoms of a non-metal or metalloid to those atoms.", "The values leave out spin–orbit coupling.", "The remaining notes are on the crystal's structure and ground state.", "A partly filled 5f shell has several states in r²SCAN, and a calculation can end in one that is up to 0.1 eV per atom above the lowest, with another gap and another ranking of the magnetic orders.", "The ground state's moments on uranium are the spins alone, without the orbital moments that spin–orbit coupling brings. The real moments on uranium, and their order, may be quite different, or they may vanish.", "r²SCAN puts the filled 5f levels of uranium too high and the empty ones too low, so the real gap may be much wider than r²SCAN's.", "r²SCAN+rVV10 can choose the wrong magnetic order, or give one to a crystal that really has none."], "caution": "The crystal's structure or ground state is in some doubt; see the notes after the results.", "values": {"mean_charges_e": {"Rb": 0.8, "Sr": 1.52, "U": 2.13, "S": -1.31}, "mean_basin_volumes_Å3": {"Rb": 28.4, "Sr": 18.7, "U": 20.4, "S": 34.5}}, "structure": {"cell": {"a": 7.315, "b": 4.223, "c": 7.949, "beta": 107.68}, "sites": [["Rb", "1a", 0, 0, 0], ["Rb", "1e", 0.5, 0.5, 0], ["Sr", "1f", 0, 0.5, 0.5], ["U", "1g", 0.5, 0, 0.5], ["S", "2m", 0.262, 0, 0.6983], ["S", "2n", 0.2873, 0.5, 0.3044]], "relaxed_in": "r²SCAN+rVV10", "starting_structure": "a calculated one from the Alexandria database"}, "ground_state": {"method": "r²SCAN+rVV10", "program": "our DFT code", "energy_above_hull_meV_per_atom": 0, "magnetic_order": "ferromagnetic", "kind_of_order_is_decided_in_this_method": false}, "notes_on_the_results": {"notes": ["The remaining notes are on the crystal's structure and ground state.", "The magnetic order is undecided, since the lowest states are too close to rank with confidence."]}, "run_times": {"this_property": ["Our DFT code, r²SCAN+rVV10 single point with Bader charges (8 atoms, 160 k-points, spin-polarised): 2.5 min on 16 vCPUs (Intel Xeon)."]}}